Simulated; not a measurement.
{"series": "infrared bands: dissociative adsorption, as the face changes (reaction: Ge₂H₆(g) → Ge₂H₅* + H*; crystal: Si; cover of the other sites: H)", "what_changes": "the face", "about": "These values are gathered from the members' own records, and the series may have further members that aren't given here. A pair of members is compared in the methods that have both. The methods disagree on it if two put it in opposite orders, each by more than any stated margin, and it's otherwise too close to tell if one is within that margin. Signs are counted likewise. A percentage is null where the mean size is within the margin. Agreement between methods doesn't show that they're right.", "quantities": [{"quantity": "the harmonic wavenumber of the mean A–H stretch of AH, after the step, in cm⁻¹", "methods_and_checks": ["Plane-wave PAW DFT on slabs in VASP 6.6.1, with each method's force constants at its own minimum, for the atoms around the named group alone. In the quantity's name, M stands for an added group's central atom, A for one of the face's own atoms other than C, N, O or a chalcogen, and Hal for a halogen. A mean is over r²SCAN+rVV10's modes of that motion, by our code's assignment, whatever their phase or intensity, so neither it nor a highest mode need be where a member's band peaks. The other methods' modes are matched to those. Anharmonicity, which these values lack, lowers a stretch of H by about 4%, or more if it's hydrogen-bonded. Against 31 measured bands of groups on semiconductors, r²SCAN+rVV10's wavenumbers (with anharmonicity for stretches of H, and otherwise harmonic) are a median 0.6% off, or 12 cm⁻¹, with 12 too high. 30 are within 6%, and the worst is 7% off. Of 23 differences of 20 cm⁻¹ or more between like bands, 23 have the right sign, and their median error is 30%. That passed our marks, which were a median of 2.5%, nine in ten within 6%, four signs in five, and differences to 50%."], "members": [{"member": "(001)-2×1, at the two atoms of one dimer (bare Si and bare Si)", "note": "Here it's the mean Si–H stretch of SiH on three Si.", "r²SCAN+rVV10": 2156.0, "rev-vdW-DF2": 2078.0, "PBEsol": 2092.0}, {"member": "(110), at two bonded surface atoms (bare Si and bare Si)", "note": "Here it's the mean Si–H stretch of SiH on three Si.", "r²SCAN+rVV10": 2139.0, "rev-vdW-DF2": 2062.0, "PBEsol": 2076.0}], "agreement": {"margin": 10.0, "all methods": {"on_each_member's_sign": {"agree": 2, "disagree": 0}, "on_each_pair's_order": {"agree": 1, "disagree": 0}}, "rev-vdW-DF2 against r²SCAN+rVV10": {"on_each_member's_sign": {"agree": 2, "disagree": 0}, "on_each_pair's_order": {"agree": 1, "disagree": 0}, "mean_difference": -77.5, "mean_absolute_difference_as_percent_of_the_mean_size": 3.6, "mean_absolute_difference_in_changes_between_members_as_percent_of_their_mean_size": 5.9}, "PBEsol against r²SCAN+rVV10": {"on_each_member's_sign": {"agree": 2, "disagree": 0}, "on_each_pair's_order": {"agree": 1, "disagree": 0}, "mean_difference": -63.5, "mean_absolute_difference_as_percent_of_the_mean_size": 3.0, "mean_absolute_difference_in_changes_between_members_as_percent_of_their_mean_size": 5.9}}}, {"quantity": "the harmonic wavenumber of the mean M–H stretch of MH₃, after the step, in cm⁻¹", "methods_and_checks": ["Plane-wave PAW DFT on slabs in VASP 6.6.1, with each method's force constants at its own minimum, for the atoms around the named group alone. In the quantity's name, M stands for an added group's central atom, A for one of the face's own atoms other than C, N, O or a chalcogen, and Hal for a halogen. A mean is over r²SCAN+rVV10's modes of that motion, by our code's assignment, whatever their phase or intensity, so neither it nor a highest mode need be where a member's band peaks. The other methods' modes are matched to those. Anharmonicity, which these values lack, lowers a stretch of H by about 4%, or more if it's hydrogen-bonded. Against 31 measured bands of groups on semiconductors, r²SCAN+rVV10's wavenumbers (with anharmonicity for stretches of H, and otherwise harmonic) are a median 0.6% off, or 12 cm⁻¹, with 12 too high. 30 are within 6%, and the worst is 7% off. Of 23 differences of 20 cm⁻¹ or more between like bands, 23 have the right sign, and their median error is 30%. That passed our marks, which were a median of 2.5%, nine in ten within 6%, four signs in five, and differences to 50%."], "members": [{"member": "(001)-2×1, at the two atoms of one dimer (bare Si and bare Si)", "note": "Here it's the mean Ge–H stretch of GeH₃ on Ge.", "r²SCAN+rVV10": 2141.0, "rev-vdW-DF2": 2062.0, "PBEsol": 2080.0}, {"member": "(110), at two bonded surface atoms (bare Si and bare Si)", "note": "Here it's the mean Ge–H stretch of GeH₃ on Ge.", "r²SCAN+rVV10": 2143.0, "rev-vdW-DF2": 2065.0, "PBEsol": 2087.0}], "agreement": {"margin": 10.0, "all methods": {"on_each_member's_sign": {"agree": 2, "disagree": 0}, "on_each_pair's_order": {"agree": 0, "disagree": 0, "too_close_to_tell": 1}}, "rev-vdW-DF2 against r²SCAN+rVV10": {"on_each_member's_sign": {"agree": 2, "disagree": 0}, "on_each_pair's_order": {"agree": 0, "disagree": 0, "too_close_to_tell": 1}, "mean_difference": -78.5, "mean_absolute_difference_as_percent_of_the_mean_size": 3.7, "mean_absolute_difference_in_changes_between_members_as_percent_of_their_mean_size": null}, "PBEsol against r²SCAN+rVV10": {"on_each_member's_sign": {"agree": 2, "disagree": 0}, "on_each_pair's_order": {"agree": 0, "disagree": 0, "too_close_to_tell": 1}, "mean_difference": -58.5, "mean_absolute_difference_as_percent_of_the_mean_size": 2.7, "mean_absolute_difference_in_changes_between_members_as_percent_of_their_mean_size": null}}}, {"quantity": "the harmonic wavenumber of the mean M–H stretch of MH₂, after the step, in cm⁻¹", "methods_and_checks": ["Plane-wave PAW DFT on slabs in VASP 6.6.1, with each method's force constants at its own minimum, for the atoms around the named group alone. In the quantity's name, M stands for an added group's central atom, A for one of the face's own atoms other than C, N, O or a chalcogen, and Hal for a halogen. A mean is over r²SCAN+rVV10's modes of that motion, by our code's assignment, whatever their phase or intensity, so neither it nor a highest mode need be where a member's band peaks. The other methods' modes are matched to those. Anharmonicity, which these values lack, lowers a stretch of H by about 4%, or more if it's hydrogen-bonded. Against 31 measured bands of groups on semiconductors, r²SCAN+rVV10's wavenumbers (with anharmonicity for stretches of H, and otherwise harmonic) are a median 0.6% off, or 12 cm⁻¹, with 12 too high. 30 are within 6%, and the worst is 7% off. Of 23 differences of 20 cm⁻¹ or more between like bands, 23 have the right sign, and their median error is 30%. That passed our marks, which were a median of 2.5%, nine in ten within 6%, four signs in five, and differences to 50%."], "members": [{"member": "(001)-2×1, at the two atoms of one dimer (bare Si and bare Si)", "note": "Here it's the mean Ge–H stretch of GeH₂ on Ge and Si.", "r²SCAN+rVV10": 2099.0, "rev-vdW-DF2": 2019.0, "PBEsol": 2042.0}, {"member": "(110), at two bonded surface atoms (bare Si and bare Si)", "note": "Here it's the mean Ge–H stretch of GeH₂ on Ge and Si.", "r²SCAN+rVV10": 2117.0, "rev-vdW-DF2": 2038.0, "PBEsol": 2051.0}], "agreement": {"margin": 10.0, "all methods": {"on_each_member's_sign": {"agree": 2, "disagree": 0}, "on_each_pair's_order": {"agree": 0, "disagree": 0, "too_close_to_tell": 1}}, "rev-vdW-DF2 against r²SCAN+rVV10": {"on_each_member's_sign": {"agree": 2, "disagree": 0}, "on_each_pair's_order": {"agree": 1, "disagree": 0}, "mean_difference": -79.5, "mean_absolute_difference_as_percent_of_the_mean_size": 3.8, "mean_absolute_difference_in_changes_between_members_as_percent_of_their_mean_size": 5.6}, "PBEsol against r²SCAN+rVV10": {"on_each_member's_sign": {"agree": 2, "disagree": 0}, "on_each_pair's_order": {"agree": 0, "disagree": 0, "too_close_to_tell": 1}, "mean_difference": -61.5, "mean_absolute_difference_as_percent_of_the_mean_size": 2.9, "mean_absolute_difference_in_changes_between_members_as_percent_of_their_mean_size": 50.0}}}, {"quantity": "the harmonic wavenumber of the mean scissor of MH₂, after the step, in cm⁻¹", "methods_and_checks": ["Plane-wave PAW DFT on slabs in VASP 6.6.1, with each method's force constants at its own minimum, for the atoms around the named group alone. In the quantity's name, M stands for an added group's central atom, A for one of the face's own atoms other than C, N, O or a chalcogen, and Hal for a halogen. A mean is over r²SCAN+rVV10's modes of that motion, by our code's assignment, whatever their phase or intensity, so neither it nor a highest mode need be where a member's band peaks. The other methods' modes are matched to those. Anharmonicity, which these values lack, lowers a stretch of H by about 4%, or more if it's hydrogen-bonded. Against 31 measured bands of groups on semiconductors, r²SCAN+rVV10's wavenumbers (with anharmonicity for stretches of H, and otherwise harmonic) are a median 0.6% off, or 12 cm⁻¹, with 12 too high. 30 are within 6%, and the worst is 7% off. Of 23 differences of 20 cm⁻¹ or more between like bands, 23 have the right sign, and their median error is 30%. That passed our marks, which were a median of 2.5%, nine in ten within 6%, four signs in five, and differences to 50%."], "members": [{"member": "(001)-2×1, at the two atoms of one dimer (bare Si and bare Si)", "note": "Here it's the mean scissor of GeH₂ on Ge and Si.", "r²SCAN+rVV10": 858.0, "rev-vdW-DF2": 826.0, "PBEsol": 819.0}, {"member": "(110), at two bonded surface atoms (bare Si and bare Si)", "note": "Here it's the mean scissor of GeH₂ on Ge and Si.", "r²SCAN+rVV10": 850.0, "rev-vdW-DF2": 820.0, "PBEsol": 808.0}], "agreement": {"margin": 10.0, "all methods": {"on_each_member's_sign": {"agree": 2, "disagree": 0}, "on_each_pair's_order": {"agree": 0, "disagree": 0, "too_close_to_tell": 1}}, "rev-vdW-DF2 against r²SCAN+rVV10": {"on_each_member's_sign": {"agree": 2, "disagree": 0}, "on_each_pair's_order": {"agree": 0, "disagree": 0, "too_close_to_tell": 1}, "mean_difference": -31.0, "mean_absolute_difference_as_percent_of_the_mean_size": 3.6, "mean_absolute_difference_in_changes_between_members_as_percent_of_their_mean_size": null}, "PBEsol against r²SCAN+rVV10": {"on_each_member's_sign": {"agree": 2, "disagree": 0}, "on_each_pair's_order": {"agree": 0, "disagree": 0, "too_close_to_tell": 1}, "mean_difference": -40.5, "mean_absolute_difference_as_percent_of_the_mean_size": 4.7, "mean_absolute_difference_in_changes_between_members_as_percent_of_their_mean_size": null}}}, {"quantity": "the harmonic wavenumber of the mean umbrella of MH₃, after the step, in cm⁻¹", "methods_and_checks": ["Plane-wave PAW DFT on slabs in VASP 6.6.1, with each method's force constants at its own minimum, for the atoms around the named group alone. In the quantity's name, M stands for an added group's central atom, A for one of the face's own atoms other than C, N, O or a chalcogen, and Hal for a halogen. A mean is over r²SCAN+rVV10's modes of that motion, by our code's assignment, whatever their phase or intensity, so neither it nor a highest mode need be where a member's band peaks. The other methods' modes are matched to those. Anharmonicity, which these values lack, lowers a stretch of H by about 4%, or more if it's hydrogen-bonded. Against 31 measured bands of groups on semiconductors, r²SCAN+rVV10's wavenumbers (with anharmonicity for stretches of H, and otherwise harmonic) are a median 0.6% off, or 12 cm⁻¹, with 12 too high. 30 are within 6%, and the worst is 7% off. Of 23 differences of 20 cm⁻¹ or more between like bands, 23 have the right sign, and their median error is 30%. That passed our marks, which were a median of 2.5%, nine in ten within 6%, four signs in five, and differences to 50%."], "members": [{"member": "(001)-2×1, at the two atoms of one dimer (bare Si and bare Si)", "note": "Here it's the mean umbrella of GeH₃ on Ge.", "r²SCAN+rVV10": 787.0, "rev-vdW-DF2": 757.0, "PBEsol": 746.0}, {"member": "(110), at two bonded surface atoms (bare Si and bare Si)", "note": "Here it's the mean umbrella of GeH₃ on Ge.", "r²SCAN+rVV10": 783.0, "rev-vdW-DF2": 758.0, "PBEsol": 746.0}], "agreement": {"margin": 10.0, "all methods": {"on_each_member's_sign": {"agree": 2, "disagree": 0}, "on_each_pair's_order": {"agree": 0, "disagree": 0, "too_close_to_tell": 1}}, "rev-vdW-DF2 against r²SCAN+rVV10": {"on_each_member's_sign": {"agree": 2, "disagree": 0}, "on_each_pair's_order": {"agree": 0, "disagree": 0, "too_close_to_tell": 1}, "mean_difference": -27.5, "mean_absolute_difference_as_percent_of_the_mean_size": 3.5, "mean_absolute_difference_in_changes_between_members_as_percent_of_their_mean_size": null}, "PBEsol against r²SCAN+rVV10": {"on_each_member's_sign": {"agree": 2, "disagree": 0}, "on_each_pair's_order": {"agree": 0, "disagree": 0, "too_close_to_tell": 1}, "mean_difference": -39.0, "mean_absolute_difference_as_percent_of_the_mean_size": 5.0, "mean_absolute_difference_in_changes_between_members_as_percent_of_their_mean_size": null}}}]}